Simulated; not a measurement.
{"formula": "K2Mn3Br8", "space_group": "C2/m", "property": "band gap", "method": {"name": "HSE06, without phonons or spin–orbit coupling", "program": "dft"}, "notes": ["Whether the gap is direct is judged in the zone of the magnetic cell, which is twice as large as the crystal's primitive cell and folds its bands.", "Excitations within a partly filled d shell can absorb light far below this gap.", "The remaining notes are on the crystal's structure and ground state.", "r²SCAN+U+rVV10 can choose the wrong magnetic order, or give one to a crystal that really has none."], "values": {"band_gap_eV": 4.54, "gap_type": "indirect", "least_direct_gap_eV": 4.64, "sizes_of_the_largest_moments_within_atomic_spheres_μB": {"Mn": 4.56}}, "structure": {"cell": {"a": 15.614, "b": 7.92, "c": 6.884, "beta": 107.55}, "sites": [["K", "4i", 0.2604, 0, 0.8324], ["Mn", "2a", 0, 0, 0], ["Mn", "4h", 0, 0.2603, 0.5], ["Br", "4i", 0.1009, 0, 0.4001], ["Br", "4i", 0.3907, 0, 0.5533], ["Br", "8j", 0.0986, 0.2371, 0.8933]], "relaxed_in": "r²SCAN+U+rVV10 (U = 1.7 eV on Mn)", "starting_structure": "a calculated one from the Alexandria database"}, "ground_state": {"method": "r²SCAN+U+rVV10", "program": "dft", "energy_above_hull_meV_per_atom": 33, "band_gap_eV": 3.87, "magnetic_order": "antiferromagnetic"}, "notes_on_the_results": {"on_the_method": {"known_error": "We have no test on such salts of divalent manganese, and in our tests on ten ionic halides without moments, to which it gave 4 to 6 eV, HSE06 was 1.1 to 2.6 eV narrower than the measured band gap."}}, "run_times": {"this_property": ["HSE06 single point with band energies (26 atoms, 8 k-points, bands at 6 k-points, spin-polarised): 84 s on 32 vCPUs (Intel Xeon)."]}}